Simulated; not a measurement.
{"formula": "Fr2NaPuCl6", "space_group": "Fm-3m", "property": "magnetic ground state among collinear orders", "method": {"name": "r²SCAN+U (U = 1 eV on Pu)", "program": "dft", "known_error": "Our tests don't give its error for the magnetic order of a compound of Np or Pu, and it can choose the wrong order, or give one to a crystal that really has none."}, "notes": ["The moments are spins alone, and a site's is that within a sphere whose radius is about 0.4 of its atom's shortest bond.", "The values with spin–orbit coupling rest on a further run, with no atom moved and the spins started along c. All the others leave it out. A small change in an actinide's spin doesn't show that the coupling matters little.", "Nearly all the compounds of Fr from which the hull is built are copies of like elements' compounds, so a missing competing phase is likelier than usual.", "The moments on plutonium are the spins alone, without the orbital moment, which opposes the spin and is usually as large or larger. The real moments on plutonium, and their order, may be quite different, or they may vanish. With five 5f electrons plutonium's real moment is about 1 μB at most, and with six it is zero, so a larger spin here doesn't mean a larger real moment.", "With spin–orbit coupling a gap in r²SCAN+U is usually too narrow, so it needn't be nearer the real one than the gap without."], "caution": "Some of these results are doubtful; see the notes after them.", "structure": {"cell": {"a": 10.959}, "sites": [["Fr", "8c", 0.25, 0.25, 0.25], ["Na", "4a", 0, 0, 0], ["Pu", "4b", 0.5, 0.5, 0.5], ["Cl", "24e", 0.252, 0, 0]], "relaxed_in": "r²SCAN+U (U = 1 eV on Pu)", "starting_structure": "a guess, made by putting other elements into another crystal's structure, with its cell estimated from like compounds, by learned potentials and a fit to DFT's volumes"}, "values": {"magnetic_order": "ferromagnetic", "kind_of_order_is_decided_in_this_method": false, "net_moment_μB_per_formula_unit": 5.0, "magnetisation_T": 0.18, "site_moments_μB": {"Pu": 4.7}, "with_spin_orbit": {"sizes_of_spin_moments_μB": {"Pu": 4.54}, "net_spin_moment_μB_per_formula_unit": 4.85}, "without_it_on_the_same_k_points": {"sizes_of_spin_moments_μB": {"Pu": 4.7}, "net_spin_moment_μB_per_formula_unit": 5.0}, "list_of_orders": [{"order": "parallel spins", "energy_meV_per_magnetic_atom": 0}, {"order": "spins opposed in 2/3 of the Pu–Pu pairs at 7.75 Å", "energy_meV_per_magnetic_atom": 0.1}, {"order": "spins opposed in half of the Pu–Pu pairs at 7.75 Å", "energy_meV_per_magnetic_atom": 0.1}]}, "ground_state": {"method": "r²SCAN+U", "program": "dft", "energy_above_hull_meV_per_atom": 0}, "notes_on_the_results": {"notes": ["By their coarse meshes of k-points, the list's energies can be several meV off.", "The magnetic order is undecided, since the lowest states are too close to rank with confidence. One of them has opposed spins and no net moment, and the values are for another. The spins lie 7.7 Å or more apart and hardly couple, so they would be paramagnetic at all but the lowest temperatures.", "This is the lowest state found from three collinear starts. The list's distances and energies, per Pu, are from rougher runs with fewer k-points, on the structure relaxed from parallel spins. With the full k-points, and relaxed only where that promised a gain, the best other state lies 0.1 meV per Pu higher.", "The electrons with a U may settle in several states, and this is the lowest that a search found in this cell. The orbitals with a U have less symmetry than the starting structure, and the atoms were free to follow. A run that starts from free atoms' orbitals, with high parallel spins, ends instead in a metal. Before DFT's relaxation, which may have begun from a structure that a learned potential had relaxed, that lies 88 meV per atom above the lowest state that a search of the orbitals finds."]}}